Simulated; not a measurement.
{"formula": "AgPbOBr", "space_group": "P4/nmm", "property": "large polarons", "method": {"name": "r²SCAN+rVV10, by Fröhlich's model and Feynman's solution of it, from the band masses, the Born charges and the vibrations at Γ, with the response to a field in r²SCAN", "program": "dft", "known_error": "In our tests on six simple semiconductors and halides, the electrons' coupling lay within 20% of the value that follows from measurements in five (listed by Devreese, arXiv:cond-mat/0004497) and was half of it in CuCl (whose measured phonon we took from memory), and holes, edges of d or f bands and compounds of Pb, Bi or Po weren't tested."}, "notes": ["Spin–orbit coupling is left out. Where an edge is made of the levels of Pb or Br, other than s levels, it can change that carrier's mass severalfold, and the other values change with the mass.", "Masses are in electron masses, at the polar phonons' energy from each band edge, and α is the Fröhlich coupling. The model leaves out short-range forces, which can trap a carrier whatever its α.", "The remaining notes are on the crystal's structure and ground state.", "r²SCAN+rVV10 puts Cu's and Ag's filled d levels too high, so such a compound's gap is typically 0.8 to 1.5 eV too narrow, and can close."], "caution": "Some of these results are doubtful; see the notes after them.", "values": {"electron_frohlich_coupling": null, "electron_polaron_binding_meV": null, "electron_polaron_mass_m_e": null, "hole_frohlich_coupling": null, "hole_polaron_binding_meV": null, "hole_polaron_mass_m_e": null, "mean_longitudinal_polar_phonon_meV": null}, "structure": {"origin_choice": 2, "cell": {"a": 3.914, "c": 13.8}, "sites": [["Ag", "2c", 0.25, 0.25, 0.4228], ["Pb", "2c", 0.25, 0.25, 0.9118], ["O", "2a", 0.75, 0.25, 0], ["Br", "2c", 0.25, 0.25, 0.6247]], "relaxed_in": "r²SCAN+rVV10", "starting_structure": "a calculated one from the Materials Project"}, "ground_state": {"method": "r²SCAN+rVV10", "program": "dft", "energy_above_hull_meV_per_atom": 86, "magnetic_order": "none"}, "notes_on_the_results": {"notes": ["A vibration at Γ is imaginary, at 22i cm⁻¹, so the crystal would distort. That vibration's kinetic energy is 63% Ag and 37% Br.", "ε∞ is 4.57. What follows is for the undistorted crystal, and leaves out any vibration that stays imaginary with the long wave's own field. By the others, 1/ε∞ − 1/ε₀, as a mean over directions, is 0.106. The longitudinal polar modes that screen most lie between 13 and 45 meV. One mean stands for them only roughly. Of all this, only ε∞ counts as a value.", "Electrons, at Γ: the conductivity mass is 0.27, and α uses ⟨√m⟩² = 0.27. Summed over the polar modes, α is 1.19, and with a mean phonon of 31 meV the length √(ħ/2mω) is 21.2 Å. The polaron is bound by 38.0 meV, and its mass is 0.33. None of these numbers for the electrons counts as a value, since the crystal would distort.", "Holes, at Γ: the conductivity mass is 1.0, and α uses ⟨√m⟩² = 1.9. Summed over the polar modes, α is 3.41, and with a mean phonon of 33 meV the length √(ħ/2mω) is 7.8 Å. The polaron is bound by 117 meV, and its mass is 12. With the band's anisotropy, the coupling is taken to add to the polaron's mass as α = 6.69 would in a round band. By direction and band, the masses run from about 0.28 to 8.5 or more, so one mass stands for them only roughly. The polaron's mass is unsure, since at so strong a coupling it rises steeply with any error in α, and the carrier may trap itself. None of these numbers for the holes counts as a value, since the crystal would distort.", "With so narrow a calculated gap, ε∞ and a light band's mass can be far off, and the polarons' values with them."]}, "run_times": {"this_property": ["r²SCAN+rVV10 finite-difference Γ-point phonons with their ground state, 2 runs (8 atoms): 42 s (196 k-points) and 3.9 min (726 k-points) on 16 vCPUs (Intel Xeon).", "r²SCAN DFPT permittivity and Born charges with their ground state (8 atoms, 196 k-points, 676-point k-mesh for the density and further k-points of its own for the field's response): 45 s on 16 vCPUs (AMD EPYC).", "r²SCAN+rVV10 single point with band energies (8 atoms, 128 k-points, bands at 49 k-points): 20 s on 4 vCPUs (Intel Xeon).", "Together these used 86 vCPU-minutes."]}}